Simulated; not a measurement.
{"formula": "InSe", "space_group": "R3m", "property": "point defect", "of": {"defect": "N on Se's site", "site": ["Se", "3a", 0, 0, 0.2832]}, "method": {"name": "HSE06 supercell at one k-point, with the atoms relaxed from where r²SCAN+rVV10 left them after a search in PBEsol, and corrected for its size, with r²SCAN+rVV10's changes of energy in a larger supercell of 128 atoms", "program": "VASP 6.6.1, with our DFT code for the band gap and the permittivities, and pydefect 0.10.1 for the correction", "known_error": "Only two deep acceptors' levels were checked, which were 0.06 and 0.13 eV deeper than measured; those tests had no larger supercell and no relaxation in the hybrid."}, "notes": ["Only the nearest neighbours are listed, so longer bonds may be left out. An element's sites are numbered in the order in which the structure lists them."], "caution": "The crystal's structure or ground state is in some doubt; see the notes after the results.", "structure": {"cell": {"a": 4.019, "c": 25.252}, "sites": [["In", "3a", 0, 0, 0], ["In", "3a", 0, 0, 0.1103], ["Se", "3a", 0, 0, 0.2832], ["Se", "3a", 0, 0, 0.4938]], "relaxed_in": "r²SCAN+rVV10", "starting_structure": "a calculated one from the Materials Project"}, "values": {"host_band_gap_eV": 1.15, "stable_charges": [0, -1], "transition_levels": [{"charges": "0/-1", "above_valence_band_eV": 0.33, "below_conduction_band_eV": 0.82}], "capture_of_a_carrier": {"charge_before": 0, "captures": "electron", "zero_phonon_line_eV": 0.82, "relaxation_energy_eV": 0.18, "mean_phonon_energy_meV": 22, "huang_rhys_factor": 8.4, "classical_barrier_to_nonradiative_capture_eV": 0.56, "emission_peak_if_radiative_eV": 0.64, "emission_width_at_300_K_eV": 0.24}}, "ground_state": {"method": "r²SCAN+rVV10", "program": "our DFT code", "energy_above_hull_meV_per_atom": 0, "magnetic_order": "none"}, "notes_on_the_results": {"notes": ["Charges from +1 to −1 were calculated, in a supercell of 48 atoms whose images lie 11.9 Å apart. There, at one mean-value k-point, away from Γ, VASP relaxed 16 defect structures with PBEsol, and then, with r²SCAN+rVV10, the best at each charge that the defect held. A relaxation stops, often at its first step in the second functional, once it is predicted to gain under 4 meV more in the first or 8 meV in the second, and that gain is counted. One that runs out of steps may have up to 50 meV left. The size correction (after Kumagai and Oba) uses a static permittivity of 7.6 to 10.7 by axis. Each of two sites of Se had its own search through the charges. The numbers here are for the site Se1, on which the defect costs least in r²SCAN+rVV10, to within 0.05 eV, at a charge of 0.", "VASP then relaxed the perfect cell and three of the defect's structures in HSE06, on the same lattice but without dispersion forces. The perfect cell's atoms moved by up to 0.03 Å, which gained 0.04 eV, and the defect's structures were given the same moves beforehand. The valence-band top is the perfect cell's highest level, moved by r²SCAN's step from its k-point to the true top, and the gap of 1.1 eV is HSE06's by our DFT code.", "With r²SCAN+rVV10, VASP also relaxed the states that are stable or nearly so in a larger supercell, of 128 atoms whose images lie 16.1 Å apart, and corrected them likewise. That changed their energies by +0.34 eV at +1, +0.09 eV at 0 and +0.01 eV at −1. HSE06 wasn't run in that cell, and its energies at those charges are given the same changes.", "As the Fermi level rises through the gap, the defect's charge goes from 0 to −1. (0/−1) lies 0.33 eV above the valence-band top and 0.82 eV below the conduction-band bottom. No positive state was found to be stable in the gap (though the crossing (+1/0) lies only 0.41 eV inside the valence band).", "Counting from the valence-band top, the study from r²SCAN+rVV10's energies, in the same gap, has (0/−1) at 0.17 eV.", "At a charge of −1, it has 3 In at 2.12 Å, where Se had 3 In at 2.63 Å, and lies 0.5 Å off the site. At a charge of 0, with one unpaired electron and 58% of the atoms' spin on one N, it has 3 In at 2.14 Å, where Se had 3 In at 2.63 Å, and lies 0.7 Å off the site.", "The defect's own relaxation in HSE06 gained 0.01 eV at +1, 0.01 eV at 0 and 0.02 eV at −1.", "At a charge of 0 the defect can capture an electron from the conduction-band bottom, which frees 0.82 eV. The atoms then move, by 2.2 amu^½ Å in mass-weighted distance, and give 0.18 eV to phonons, so the emission peaks at 0.64 eV. Of that relaxation, 0.06 eV is the correction for the cell's size, mostly for the ions' polarisation beyond it. The motion and its forces are only those within the cell. By the forces that set off that motion, the phonons' mean energy is 22 meV, and so the Huang–Rhys factor is 8.4. That makes the band 0.15 eV wide at half its height in the cold, and 0.24 eV at 300 K. The two states' parabolas cross 0.56 eV up, which is the classical barrier to capture without light. Any error in HSE06's gap passes into these energies. Stiff modes rule the phonons' mean energy, so the Huang–Rhys factor is a lower bound. In our one test, HSE06 put the emission of C in GaN 0.6 eV too low.", "The levels on the other site are only for information, and are from r²SCAN+rVV10's energies in the first supercell, counted from HSE06's valence-band top. On Se2 it costs 0.01 eV more in mid-gap, and has (0/−1) at 0.26 eV.", "The remaining notes are on the crystal's structure and ground state.", "At its size, the gap in r²SCAN+rVV10 is typically 20 to 40% too narrow, by our tests, and can be under half the real one."]}, "run_times": {"this_property": ["Our DFT code, r²SCAN single point, 2 runs (4 atoms): 4 s (100 k-points) and 9 s (392 k-points) on 4 vCPUs (AMD EPYC).", "Our DFT code, r²SCAN single point with band energies, 3 runs (4 atoms): from 7 s (196 k-points, bands at 4 k-points) to 11 s (242 k-points, bands at 150 k-points) on 4 vCPUs (AMD EPYC), summing to 26 s.", "Our DFT code, HSE06 single point (4 atoms, 196 k-points): 27 s on 16 vCPUs (AMD EPYC).", "Our DFT code, r²SCAN DFPT Γ-point phonons, permittivity and Born charges with their ground state (4 atoms, 242 k-points, further k-points of its own for the field's response): 24 s on 16 vCPUs (AMD EPYC).", "pydefect, finite-size charge corrections, 22 runs: 2 to 3 s each on 4 vCPUs, summing to 52 s.", "Its runs, timed or not, include those on the perfect crystal, and the semilocal search for the defect's structures."]}}